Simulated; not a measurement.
{"formula": "Cu2MnTi3S8", "space_group": "R-3m", "property": "electric field gradients and quadrupole couplings", "method": {"name": "r²SCAN", "program": "dft", "known_error": "In our tests on 74 crystals, none a known magnet or with a U, 83 quadrupole couplings lay typically 10% from the measured ones, but small ones can be far off, and in four salts with nearly degenerate d orbitals Fe's Mössbauer splittings were mostly 1.6 to 3 times too large."}, "notes": ["The gradients are for atoms at rest. Vzz is the tensor's principal value of largest size. A coupling is the size of eQVzz/h, for the isotope's tabulated quadrupole moment Q (Stone, IAEA, INDC(NDS)-0833, 2021). A site's number counts its element's sites in the structure's order.", "The gradients are those of the magnetic state, whose order, uneven filling of the orbitals or slight distortion can give a site a gradient or an asymmetry that the structure's symmetry forbids. Where it makes a site's atoms differ, the largest is given. An NQR line leaves out the hyperfine field of that order, which would split it.", "The remaining notes are on the crystal's structure and ground state.", "Without a U, r²SCAN can turn an insulating sulfide or selenide with moments into a metal, as r²SCAN did GaV₄S₈ in our tests, though most such metals had no gap in HSE06 either.", "r²SCAN can give a metal moments that are too large, or that the real one lacks, and can choose the wrong order."], "caution": "Some of these results are doubtful; see the notes after them.", "structure": {"cell": {"a": 7.029, "c": 17.559}, "sites": [["Cu", "6c", 0, 0, 0.3758], ["Mn", "3a", 0, 0, 0], ["Ti", "9d", 0.5, 0, 0.5], ["S", "6c", 0, 0, 0.2462], ["S", "18h", 0.1599, 0.8401, 0.087]], "relaxed_in": "r²SCAN", "starting_structure": "a calculated one from the Materials Project"}, "values": {"sites": {"Cu": {"Vzz_1e21_V_per_m2": 0.71, "asymmetry": 0.0, "Vzz_axis": "along c (towards a neighbouring S)", "isotope": "63Cu", "quadrupole_coupling_size_MHz": 3.78, "highest_NQR_line_MHz": 1.89}, "Mn": {"Vzz_1e21_V_per_m2": -0.52, "asymmetry": 0.0, "isotope": "55Mn", "quadrupole_coupling_size_MHz": 4.13, "highest_NQR_line_MHz": 1.24}, "Ti": {"Vzz_1e21_V_per_m2": 1.87, "asymmetry": 0.3, "isotope": "49Ti", "quadrupole_coupling_size_MHz": 11.1, "highest_NQR_line_MHz": 2.37}, "S1": {"Vzz_1e21_V_per_m2": 1.69, "asymmetry": 0.0, "isotope": "33S", "quadrupole_coupling_size_MHz": 2.83, "highest_NQR_line_MHz": 1.41}, "S2": {"Vzz_1e21_V_per_m2": 2.23, "asymmetry": 0.8, "isotope": "33S", "quadrupole_coupling_size_MHz": 3.75, "highest_NQR_line_MHz": 2.06}}}, "ground_state": {"method": "r²SCAN", "program": "dft", "energy_above_hull_meV_per_atom": 0, "magnetic_order": "ferromagnetic"}, "notes_on_the_results": {"notes": ["By Löwdin's projections, Cu's d orbitals hold 9.70 electrons, and dxy + dx²−y² − (dxz + dyz)/2 − dz² is +0.01, with z along the axis of Vzz. These counts move charge from anions to cations, so they compare only between sites with like neighbours, and to about 0.03 electron. A positive imbalance makes Vzz more positive, but uneven p orbitals, which aren't counted, often outweigh it.", "At Mn, Ti, S1 and S2, a coarser mesh of k-points may change the gradient by up to a quarter, or by 0.04 × 10²¹ V/m² where it is small."]}, "run_times": {"this_property": ["r²SCAN single point with electric field gradients, 2 runs (14 atoms, spin-polarised): 38 s (7×7×7 k-mesh) and 59 s (9×9×9 k-mesh) on 16 vCPUs (AMD EPYC).", "r²SCAN single point (14 atoms, 8×8×8 k-mesh, spin-polarised): 44 s on 16 vCPUs (AMD EPYC).", "Together these used 38 vCPU-minutes."]}}